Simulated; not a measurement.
{"formula": "Ba3Pt2Sn4", "space_group": "C2/m", "property": "Bader charges", "method": {"name": "r²SCAN, with Bader's analysis of the density", "program": "our DFT code", "known_error": "In our tests on over 100 crystals, our DFT code's and VASP's mean charges of an element differed by 0.01 e in the median, and by about 0.3 e at most, in perchlorates, where our DFT code's match a calculation with all the electrons."}, "notes": ["Sites are numbered by element in the order of the structure's list, and are given only where an element's atoms differ by 0.05 e or more.", "A Bader charge is not an oxidation state: in a salt it's usually smaller, and in an alloy it also counts how the atoms share the space.", "Our own script averages the atoms' charges, and gives any maximum of the density on a bond between two like atoms of a non-metal or metalloid to those atoms.", "Electrons between the atoms, as in an electride, count as an atom's unless the density has a maximum there.", "The values leave out spin–orbit coupling."], "structure": {"cell": {"a": 13.153, "b": 4.589, "c": 9.677, "beta": 97.51}, "sites": [["Ba", "2a", 0, 0, 0], ["Ba", "4i", 0.3292, 0, 0.3466], ["Pt", "4i", 0.392, 0, 0.7216], ["Sn", "4i", 0.0502, 0, 0.3748], ["Sn", "4i", 0.275, 0, 0.9224]], "relaxed_in": "r²SCAN", "starting_structure": "a calculated one from the Alexandria database"}, "values": {"mean_charges_e": {"Ba": 1.32, "Pt": -1.32, "Sn": -0.33}, "charges_of_unlike_sites_e": {"Sn1": -0.23, "Sn2": -0.43}, "mean_basin_volumes_Å3": {"Ba": 29.2, "Pt": 34.0, "Sn": 33.4}}, "ground_state": {"method": "r²SCAN", "program": "our DFT code", "energy_above_hull_meV_per_atom": 53, "magnetic_order": "none"}, "notes_on_the_results": {"notes": ["The remaining notes are on the crystal's structure and ground state.", "Another structure of this formula, one from Alexandria in space group C2/m too but with its atoms arranged differently, lies 7 meV per atom below the crystal."]}, "run_times": {"this_property": ["Our DFT code, r²SCAN single point with Bader charges (9 atoms, 384 k-points): 30 s on 16 vCPUs (Intel Xeon)."]}}